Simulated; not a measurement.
{"formula": "NaCdVO4", "space_group": "Cmcm", "property": "surface energy and band edges", "of": {"face": "(1 0 0)", "termination": "O, with NaCdVO2 at 1.41 Å beneath it as cut"}, "method": {"name": "r²SCAN on a slab, with HSE06 for the band edges that are marked so", "program": "dft", "known_error": "In our tests on ten faces, ionisation energies were on average 0.4 eV off in HSE06 and 0.8 in r²SCAN, and up to 1.1 and 1.7 too low (MgO), and seven faces' affinities 0.3 and 0.4 eV off on average, and up to 0.9 and 1.2; the surface energy is untested."}, "notes": ["The band edges are the crystal's own, and leave out the face's states in the gap.", "The cut parts a slightly buckled plane of atoms, and a face that ends in the whole plane can have very different values.", "The cut breaks 12.5 Cd–O (2.34 Å) and 6.2 Na–O (2.97 Å) bonds per nm², for the two new faces together.", "The slab is bare and stoichiometric. A learned potential (PET-OMat) chose its cut and starting positions, from which r²SCAN relaxed it, with its middle held. A reconstruction may have been missed.", "The remaining notes are on the crystal's structure and ground state.", "In a chromate or an alkali metal's vanadate, the gap in r²SCAN can be too wide, as four were by 15 to 23% in our tests."], "caution": "Some of these results are doubtful; see the notes after them.", "values": {"surface_energy_J_per_m2": 0.64, "ionisation_energy_eV": 6.83, "electron_affinity_eV": 3.27, "ionisation_energy_hse06_eV": 7.56, "electron_affinity_hse06_eV": 2.86, "gap_at_face_eV": 3.15, "empty_surface_states_below_conduction_bottom_eV": 0.41, "tensile_surface_stress_averaged_over_directions_N_per_m": 0.4, "outer_atoms_move_out_from_slab_middle_A": {"O": -0.09}}, "structure": {"cell": {"a": 5.828, "b": 9.129, "c": 7.034}, "sites": [["Na", "4c", 0, 0.3174, 0.25], ["Cd", "4a", 0, 0, 0], ["V", "4c", 0, 0.6498, 0.25], ["O", "8f", 0, 0.2423, 0.5562], ["O", "8g", 0.242, 0.5373, 0.25]], "relaxed_in": "r²SCAN", "starting_structure": "a calculated one from the Materials Project", "slab": {"atoms": 84, "thickness_A": 17.5, "surface_cell": {"a": 7.03, "b": 9.13, "gamma": 90.0}}}, "ground_state": {"method": "r²SCAN", "program": "dft", "energy_above_hull_meV_per_atom": 0, "magnetic_order": "none"}, "notes_on_the_results": {"notes": ["The surface stress isn't converged with thickness: a thinner slab gives 0.7 N/m.", "The remaining notes are on the crystal's structure and ground state.", "Learned potentials relaxed some other structures of this formula and put them higher, and DFT didn't calculate them, so one may still be lower."]}, "run_times": {"this_property": ["The learned potential PET-OMat, first guess at the structure, which DFT may not use (14 atoms): 8 s on 4 vCPUs (AMD EPYC).", "The learned potential PET-OMat, screening and relaxations of candidate slabs, 3 runs (at most 128 atoms): from 94 s (1 face) to 11 min (13 faces) on 16 vCPUs, summing to 15 min.", "r²SCAN relaxation in a fixed cell, 8 runs (cell with vacuum): from 16 s (42 atoms, 9 k-points, 7 steps) to 2.7 min (140 atoms, 6 k-points, 7 steps) on 16 vCPUs, summing to 8.0 min.", "r²SCAN single point, 8 runs (cell with vacuum): from 18 s (56 atoms, 9 k-points) to 54 s (84 atoms, 6 k-points) on 16 vCPUs (Intel Xeon), summing to 4.4 min.", "r²SCAN single point, 8 runs: from 8 s (14 atoms, 81 k-points) to 67 s (56 atoms, 4 k-points, cell with vacuum) on 4 vCPUs (Intel Xeon), summing to 4.3 min.", "r²SCAN single point with band energies, 4 runs (cell with vacuum): from 53 s (70 atoms, 12 k-points, bands at 22 k-points) to 2.8 min (140 atoms, 6 k-points, bands at 14 k-points) on 16 vCPUs (Intel Xeon), summing to 5.7 min.", "r²SCAN single point with band energies, 2 runs (14 atoms, bands at 1 k-point): 7 s (48 k-points) and 9 s (36 k-points) on 4 vCPUs (Intel Xeon).", "HSE06 single point, 5 runs: from 11 s (14 atoms, 36 k-points) to 3.7 min (84 atoms, 4 k-points, cell with vacuum) on 16 vCPUs (Intel Xeon), summing to 8.5 min.", "Together these used 11 vCPU-hours.", "These runs were for 4 cuts of its faces together."]}}